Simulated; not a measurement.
{"formula": "Ag2GaAl6", "space_group": "Immm", "property": "orbital make-up of the electronic states", "method": {"name": "r²SCAN, with Löwdin's projections of the states", "program": "our DFT code", "known_error": "In our tests on 61 crystals, our DFT code and VASP agreed within 0.05 eV on a centre and 1 point on a share nine times in ten, but another choice of orbitals often changes a share by 10 to 60% of itself, and typically moves a centre by 0.1 eV, or by 0.3 for an early metal's d and 0.7 for a metal's p."}, "notes": ["Our DFT code projects the states on free atoms' orbitals, made orthogonal by Löwdin's method, and our own script averages over energy, so counts and shares are approximate.", "A shell's centre is the mean energy of the middle 80% of its filled states, over all its element's atoms, and its marks are the means around their 10% and 90% points. Its count includes its share of the bonds, so a formally empty shell has one too.", "Energies are from the Fermi level, and states are counted down to −12 eV, or −17 for Ga 4s, Ga 4p and Al 3p. A shell may have gaps between its marks, so its centre is a mean and needn't be a level. Weight in a distant band can pull a mark far out, and the centre too.", "Densities of states are of both spins, and are converged to about 5%, except beside narrow peaks and in dips. Those at the Fermi level are averaged over about 0.1 eV, so beside a steep edge they take in its tail.", "The rest of the states lies in shells that aren't named, such as most elements' outer s, or in no orbital, as between the atoms. Most metals' empty p shells aren't projected on, so their neighbours' counts and shares take in part of that weight."], "structure": {"cell": {"a": 4, "b": 8.453, "c": 8.814}, "sites": [["Ag", "4g", 0, 0.329, 0], ["Ga", "2a", 0, 0, 0], ["Al", "4i", 0, 0, 0.3386], ["Al", "8l", 0, 0.3348, 0.3277]], "relaxed_in": "r²SCAN", "starting_structure": "a calculated one from the Alexandria database"}, "values": {"filled_shells": {"Ag 4d": {"electrons_per_atom": 9.7, "centre_eV": -5.94, "lower_mark_eV": -6.9, "upper_mark_eV": -4.4}, "Ga 4s": {"electrons_per_atom": 1.2, "centre_eV": -5.76, "lower_mark_eV": -10.3, "upper_mark_eV": -0.8}, "Ga 4p": {"electrons_per_atom": 2.1, "centre_eV": -4.49, "lower_mark_eV": -8.8, "upper_mark_eV": -1.0}, "Al 3p": {"electrons_per_atom": 2.2, "centre_eV": -4.43, "lower_mark_eV": -8.8, "upper_mark_eV": -0.8}}, "states_at_the_fermi_level_per_eV_per_atom": 0.37, "mean_states_per_eV_per_atom_in_ranges_from_the_fermi_level": {"−1.5 to 0 eV": 0.33, "−0.3 to 0 eV": 0.37, "0 to 0.3 eV": 0.35, "0 to 1.5 eV": 0.36}, "shares_at_the_fermi_level_percent": {"Al 3p": 49, "Ga 4s": 7, "Ag 4d": 5, "Ga 4p": 5, "the rest": 34}, "states_at_the_fermi_level_per_eV_per_atom_of_its_element": {"Ag 4d": 0.087, "Ga 4s": 0.24, "Ga 4p": 0.17, "Al 3p": 0.27}}, "ground_state": {"method": "r²SCAN", "program": "our DFT code", "energy_above_hull_meV_per_atom": 87, "magnetic_order": "none"}, "notes_on_the_results": {"notes": ["Within 1.5 eV of the Fermi level the density of states, per eV and atom and averaged over about 0.1 eV, is highest (0.41) at the upper end of that range. Within 1.5 eV of the Fermi level it is lowest (0.30) at −0.65 eV.", "The remaining notes are on the crystal's structure and ground state.", "The crystal's relaxation began in space group C2/m with 9 atoms in the primitive cell, and ended within 0.03 Å of the higher symmetry of space group Immm."]}, "run_times": {"this_property": ["Our DFT code, r²SCAN single point with density of states (9 atoms, 360 k-points, 2,178-point k-mesh for the density of states): 22 s on 16 vCPUs (AMD EPYC)."]}}